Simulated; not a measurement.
{"material": "amorphous Ga₀.₆Ca₀.₄O₁.₁₁N₀.₁₂ on GaN", "family": "amorphous insulators on GaN and silicon carbide", "design": {"channel": "GaN", "host": "Ga", "guest": "Ca", "share": 0.4, "nitrogen": 0.1}, "what": "one periodic stack of amorphous Ga₀.₆Ca₀.₄O₁.₁₁N₀.₁₂ and GaN(0001), with two interfaces", "formula": "Ca23Ga154H18N128O71", "method": "Quenched from the melt with the learned potential PET-MAD, and partly relaxed in r²SCAN with the channel's inner planes held. The barriers use this stack's line-up, HSE06 edges for the channel, and dielectric-dependent PBE0 edges for the vibrating glass. The channel is two mirrored halves, whose backs are capped with hydrogen and face each other across a gap.", "check_against_measurements": {"summary": "Barriers for holes were compared with 18 photoemission values from three groups, mostly of simple oxides on GaN. A change of insulator within one group's values was 0.63 eV off, against 1.03 eV for predicting no change, but among the metal oxides alone it was hardly better than predicting no change. Barriers for electrons failed the same check (1.6 eV off, no better than no change), and oxynitrides, the interface's own dipole and the other properties are unchecked.", "properties": {"barrier for holes": {"bar": "missed, with an error in a change of 0.63 eV, where 0.5 was allowed and predicting no change gives 1.03", "least_change_taken_as_resolved": "0.65 eV"}}, "failed": {"barrier for electrons": "an error in a change of 1.63 eV, against a bar of 0.50 and 1.60 for predicting no change"}}, "known_limit": "Against 12 measured cases on GaN and SiC, ten of this method's conduction edges were within about 0.8 eV, as often high as low. MgO's was about 3 eV too low, and that of an oxide of Al and Ti 1.5 eV too high. So a change in the barrier for electrons between insulators was no better than predicting none.", "caveats": ["By our own rule, a cell is partly crystallised if its cations' strongest Bragg peak is over half a perfect crystal's. Glassy ones have 0.15 to 0.4 of it, and some lie between.", "The hybrid's gaps of these glasses can miss those of real films by about 2 eV either way. Silica's is 9.9 eV against a measured 8.9 (Afanas'ev and Stesmans, 2000), and MgO's barriers on GaN are 2.3 eV for holes and 0.1 for electrons, against a measured 1.2 and 2.8 (Supardan and colleagues, 2019)."], "against_photoemission": "This very pair wasn't compared. In the check's Ga₂O₃ on GaN, the insulator's conduction edge over the channel's valence edge is 0.38 eV below one group's measured value, and the barrier for holes is within 0.1 eV of one group's measured value. Nitrogen moves the valence edge, and this design may miss by another amount.", "quench_ps": 13.8, "partly_crystallised": false, "strongest_bragg_peak_of_the_cations": 0.289, "barriers_ev": {"electrons": 1.193, "holes": 0.159}, "r2scan_gap_at_one_k_point_ev": 1.009, "largest_force_left_ev_angstrom": 0.06, "structure_from_learned_potential": {"lattice_angstrom": [[9.567, 5.524, 0.0], [-9.567, 5.524, 0.0], [0.0, 0.0, 49.03]], "sites_fractional": [["Ga", 0.0026, 0.5004, 0.5713], ["Ga", 0.175, 0.8341, 0.5739], ["Ga", 0.0024, 0.9903, 0.5763], ["Ga", 0.1632, 0.3273, 0.5712], ["Ga", 0.3346, 0.6603, 0.5726], ["Ga", 0.3357, 0.1668, 0.574], ["Ga", 0.4991, 0.4944, 0.5704], ["Ga", 0.6666, 0.8295, 0.5649], ["Ga", 0.5004, 0.9963, 0.572], ["Ga", 0.6686, 0.3289, 0.5706], ["Ga", 0.8357, 0.6623, 0.5735], ["Ga", 0.8321, 0.1596, 0.5706], ["N", 0.1711, 0.667, 0.5593], ["N", 0.3355, 0.0005, 0.5593], ["N", 0.1635, 0.1597, 0.5607], ["N", 0.3313, 0.4931, 0.5586], ["N", 0.4998, 0.829, 0.5584], ["N", 0.5005, 0.3298, 0.5582], ["N", 0.6685, 0.6626, 0.5594], ["N", 0.8381, 0.9931, 0.5595], ["N", 0.6665, 0.1603, 0.5584], ["N", 0.8348, 0.4987, 0.5587], ["N", 0.0037, 0.8286, 0.5604], ["N", 0.999, 0.3298, 0.5585], ["Ga", 0.1671, 0.6675, 0.5196], ["Ga", 0.333, 0.0002, 0.5197], ["Ga", 0.1664, 0.165, 0.5202], ["Ga", 0.3327, 0.4993, 0.519], ["Ga", 0.4981, 0.8331, 0.5183], ["Ga", 0.4994, 0.3318, 0.519], ["Ga", 0.6674, 0.6643, 0.5185], ["Ga", 0.8366, 0.0009, 0.5188], ["Ga", 0.6662, 0.1658, 0.5189], ["Ga", 0.8337, 0.5001, 0.5192], ["Ga", 0.0011, 0.8332, 0.5203], ["Ga", 0.0003, 0.3337, 0.519], ["N", 0.0, 0.5, 0.5062], ["N", 0.1667, 0.8333, 0.5062], ["N", 0.0, 0.0, 0.5062], ["N", 0.1667, 0.3333, 0.5062], ["N", 0.3333, 0.6667, 0.5062], ["N", 0.3333, 0.1667, 0.5062], ["N", 0.5, 0.5, 0.5062], ["N", 0.6667, 0.8333, 0.5062], ["N", 0.5, 0.0, 0.5062], ["N", 0.6667, 0.3333, 0.5062], ["N", 0.8333, 0.6667, 0.5062], ["N", 0.8333, 0.1667, 0.5062], ["Ga", 0.0, 0.5, 0.4663], ["Ga", 0.1667, 0.8333, 0.4663], ["Ga", 0.0, 0.0, 0.4663], ["Ga", 0.1667, 0.3333, 0.4663], ["Ga", 0.3333, 0.6667, 0.4663], ["Ga", 0.3333, 0.1667, 0.4663], ["Ga", 0.5, 0.5, 0.4663], ["Ga", 0.6667, 0.8333, 0.4663], ["Ga", 0.5, 0.0, 0.4663], ["Ga", 0.6667, 0.3333, 0.4663], ["Ga", 0.8333, 0.6667, 0.4663], ["Ga", 0.8333, 0.1667, 0.4663], ["N", 0.1667, 0.6667, 0.4533], ["N", 0.3333, 1.0, 0.4533], ["N", 0.1667, 0.1667, 0.4533], ["N", 0.3333, 0.5, 0.4533], ["N", 0.5, 0.8333, 0.4533], ["N", 0.5, 0.3333, 0.4533], ["N", 0.6667, 0.6667, 0.4533], ["N", 0.8333, 1.0, 0.4533], ["N", 0.6667, 0.1667, 0.4533], ["N", 0.8333, 0.5, 0.4533], ["N", 0.0, 0.8333, 0.4533], ["N", 1.0, 0.3333, 0.4533], ["Ga", 0.1667, 0.6667, 0.4133], ["Ga", 0.3333, 1.0, 0.4133], ["Ga", 0.1667, 0.1667, 0.4133], ["Ga", 0.3333, 0.5, 0.4133], ["Ga", 0.5, 0.8333, 0.4133], ["Ga", 0.5, 0.3333, 0.4133], ["Ga", 0.6667, 0.6667, 0.4133], ["Ga", 0.8333, 1.0, 0.4133], ["Ga", 0.6667, 0.1667, 0.4133], ["Ga", 0.8333, 0.5, 0.4133], ["Ga", 0.0, 0.8333, 0.4133], ["Ga", 1.0, 0.3333, 0.4133], ["N", 0.0, 0.5, 0.4003], ["N", 0.1667, 0.8333, 0.4003], ["N", 0.0, 0.0, 0.4003], ["N", 0.1667, 0.3333, 0.4003], ["N", 0.3333, 0.6667, 0.4003], ["N", 0.3333, 0.1667, 0.4003], ["N", 0.5, 0.5, 0.4003], ["N", 0.6667, 0.8333, 0.4003], ["N", 0.5, 0.0, 0.4003], ["N", 0.6667, 0.3333, 0.4003], ["N", 0.8333, 0.6667, 0.4003], ["N", 0.8333, 0.1667, 0.4003], ["Ga", 0.0, 0.5, 0.3604], ["Ga", 0.1667, 0.8333, 0.3604], ["Ga", 0.0, 0.0, 0.3604], ["Ga", 0.1667, 0.3333, 0.3604], ["Ga", 0.3333, 0.6667, 0.3604], ["Ga", 0.3333, 0.1667, 0.3604], ["Ga", 0.5, 0.5, 0.3604], ["Ga", 0.6667, 0.8333, 0.3604], ["Ga", 0.5, 0.0, 0.3604], ["Ga", 0.6667, 0.3333, 0.3604], ["Ga", 0.8333, 0.6667, 0.3604], ["Ga", 0.8333, 0.1667, 0.3604], ["N", 0.1667, 0.6667, 0.3473], ["N", 0.3333, 1.0, 0.3473], ["N", 0.1667, 0.1667, 0.3473], ["N", 0.3333, 0.5, 0.3473], ["N", 0.5, 0.8333, 0.3473], ["N", 0.5, 0.3333, 0.3473], ["N", 0.6667, 0.6667, 0.3473], ["N", 0.8333, 1.0, 0.3473], ["N", 0.6667, 0.1667, 0.3473], ["N", 0.8333, 0.5, 0.3473], ["N", 0.0, 0.8333, 0.3473], ["N", 1.0, 0.3333, 0.3473], ["H", 0.3333, 1.0, 0.3265], ["H", 0.1667, 0.1667, 0.3265], ["H", 0.3333, 0.5, 0.3265], ["H", 0.5, 0.8333, 0.3265], ["H", 0.6667, 0.6667, 0.3265], ["H", 0.6667, 0.1667, 0.3265], ["H", 0.8333, 0.5, 0.3265], ["H", 0.0, 0.8333, 0.3265], ["H", 1.0, 0.3333, 0.3265], ["Ga", 0.996, 0.4994, 0.0068], ["Ga", 0.165, 0.837, 0.9987], ["Ga", 0.9966, 0.0026, 0.9994], ["Ga", 0.1647, 0.3337, 0.9997], ["Ga", 0.3325, 0.6691, 0.9986], ["Ga", 0.331, 0.1677, 0.0016], ["Ga", 0.4982, 0.5036, 0.0017], ["Ga", 0.6668, 0.8402, 0.9988], ["Ga", 0.4991, 0.0032, 0.0002], ["Ga", 0.6629, 0.3388, 0.0007], ["Ga", 0.8303, 0.6717, 0.9955], ["Ga", 0.8305, 0.1701, 0.0011], ["N", 0.1649, 0.6686, 0.0121], ["N", 0.3314, 0.001, 0.0132], ["N", 0.1643, 0.1685, 0.0133], ["N", 0.3287, 0.5014, 0.013], ["N", 0.4965, 0.8355, 0.0127], ["N", 0.4965, 0.3362, 0.0138], ["N", 0.6663, 0.671, 0.0124], ["N", 0.8309, 0.0027, 0.0136], ["N", 0.6632, 0.1709, 0.0138], ["N", 0.8317, 0.5058, 0.0126], ["N", 0.9975, 0.8344, 0.0116], ["N", 0.0023, 0.3361, 0.0142], ["Ga", 0.1689, 0.669, 0.0531], ["Ga", 0.3334, 0.0, 0.053], ["Ga", 0.1659, 0.1664, 0.053], ["Ga", 0.3325, 0.5001, 0.0528], ["Ga", 0.5004, 0.8338, 0.0525], ["Ga", 0.4994, 0.3336, 0.0534], ["Ga", 0.6676, 0.6681, 0.0523], ["Ga", 0.8328, 0.9995, 0.0529], ["Ga", 0.6661, 0.1668, 0.0531], ["Ga", 0.8313, 0.5014, 0.0533], ["Ga", 0.9992, 0.8331, 0.0518], ["Ga", 0.0007, 0.332, 0.0541], ["N", 0.0, 0.5, 0.066], ["N", 0.1667, 0.8333, 0.066], ["N", 0.0, 0.0, 0.066], ["N", 0.1667, 0.3333, 0.066], ["N", 0.3333, 0.6667, 0.066], ["N", 0.3333, 0.1667, 0.066], ["N", 0.5, 0.5, 0.066], ["N", 0.6667, 0.8333, 0.066], ["N", 0.5, 0.0, 0.066], ["N", 0.6667, 0.3333, 0.066], ["N", 0.8333, 0.6667, 0.066], ["N", 0.8333, 0.1667, 0.066], ["Ga", 0.0, 0.5, 0.1059], ["Ga", 0.1667, 0.8333, 0.1059], ["Ga", 0.0, 0.0, 0.1059], ["Ga", 0.1667, 0.3333, 0.1059], ["Ga", 0.3333, 0.6667, 0.1059], ["Ga", 0.3333, 0.1667, 0.1059], ["Ga", 0.5, 0.5, 0.1059], ["Ga", 0.6667, 0.8333, 0.1059], ["Ga", 0.5, 0.0, 0.1059], ["Ga", 0.6667, 0.3333, 0.1059], ["Ga", 0.8333, 0.6667, 0.1059], ["Ga", 0.8333, 0.1667, 0.1059], ["N", 0.1667, 0.6667, 0.119], ["N", 0.3333, 1.0, 0.119], ["N", 0.1667, 0.1667, 0.119], ["N", 0.3333, 0.5, 0.119], ["N", 0.5, 0.8333, 0.119], ["N", 0.5, 0.3333, 0.119], ["N", 0.6667, 0.6667, 0.119], ["N", 0.8333, 1.0, 0.119], ["N", 0.6667, 0.1667, 0.119], ["N", 0.8333, 0.5, 0.119], ["N", 0.0, 0.8333, 0.119], ["N", 1.0, 0.3333, 0.119], ["Ga", 0.1667, 0.6667, 0.1589], ["Ga", 0.3333, 1.0, 0.1589], ["Ga", 0.1667, 0.1667, 0.1589], ["Ga", 0.3333, 0.5, 0.1589], ["Ga", 0.5, 0.8333, 0.1589], ["Ga", 0.5, 0.3333, 0.1589], ["Ga", 0.6667, 0.6667, 0.1589], ["Ga", 0.8333, 1.0, 0.1589], ["Ga", 0.6667, 0.1667, 0.1589], ["Ga", 0.8333, 0.5, 0.1589], ["Ga", 0.0, 0.8333, 0.1589], ["Ga", 1.0, 0.3333, 0.1589], ["N", 0.0, 0.5, 0.172], ["N", 0.1667, 0.8333, 0.172], ["N", 0.0, 0.0, 0.172], ["N", 0.1667, 0.3333, 0.172], ["N", 0.3333, 0.6667, 0.172], ["N", 0.3333, 0.1667, 0.172], ["N", 0.5, 0.5, 0.172], ["N", 0.6667, 0.8333, 0.172], ["N", 0.5, 0.0, 0.172], ["N", 0.6667, 0.3333, 0.172], ["N", 0.8333, 0.6667, 0.172], ["N", 0.8333, 0.1667, 0.172], ["Ga", 0.0, 0.5, 0.2119], ["Ga", 0.1667, 0.8333, 0.2119], ["Ga", 0.0, 0.0, 0.2119], ["Ga", 0.1667, 0.3333, 0.2119], ["Ga", 0.3333, 0.6667, 0.2119], ["Ga", 0.3333, 0.1667, 0.2119], ["Ga", 0.5, 0.5, 0.2119], ["Ga", 0.6667, 0.8333, 0.2119], ["Ga", 0.5, 0.0, 0.2119], ["Ga", 0.6667, 0.3333, 0.2119], ["Ga", 0.8333, 0.6667, 0.2119], ["Ga", 0.8333, 0.1667, 0.2119], ["N", 0.1667, 0.6667, 0.2249], ["N", 0.3333, 1.0, 0.2249], ["N", 0.1667, 0.1667, 0.2249], ["N", 0.3333, 0.5, 0.2249], ["N", 0.5, 0.8333, 0.2249], ["N", 0.5, 0.3333, 0.2249], ["N", 0.6667, 0.6667, 0.2249], ["N", 0.8333, 1.0, 0.2249], ["N", 0.6667, 0.1667, 0.2249], ["N", 0.8333, 0.5, 0.2249], ["N", 0.0, 0.8333, 0.2249], ["N", 1.0, 0.3333, 0.2249], ["H", 0.3333, 1.0, 0.2457], ["H", 0.1667, 0.1667, 0.2457], ["H", 0.3333, 0.5, 0.2457], ["H", 0.5, 0.8333, 0.2457], ["H", 0.6667, 0.6667, 0.2457], ["H", 0.6667, 0.1667, 0.2457], ["H", 0.8333, 0.5, 0.2457], ["H", 0.0, 0.8333, 0.2457], ["H", 1.0, 0.3333, 0.2457], ["O", 0.8535, 0.4887, 0.7322], ["O", 0.7941, 0.3011, 0.8115], ["Ca", 0.8837, 0.8513, 0.9303], ["Ga", 0.9111, 0.8508, 0.7881], ["Ga", 0.7265, 0.9152, 0.8498], ["Ga", 0.1048, 0.6679, 0.6806], ["Ga", 0.3688, 0.0307, 0.6261], ["O", 0.222, 0.0969, 0.6828], ["Ga", 0.65, 0.8851, 0.7956], ["O", 0.1041, 0.9441, 0.7929], ["Ga", 0.4538, 0.8113, 0.7402], ["Ga", 0.9739, 0.1655, 0.8808], ["Ga", 0.6811, 0.2005, 0.9522], ["O", 0.0863, 0.4953, 0.6901], ["O", 0.6642, 0.3276, 0.6074], ["O", 0.0498, 0.2148, 0.6737], ["O", 0.0747, 0.991, 0.9012], ["N", 0.3477, 0.1784, 0.6128], ["O", 0.8802, 0.2743, 0.8706], ["Ga", 0.7035, 0.842, 0.6909], ["Ca", 0.2116, 0.5333, 0.8621], ["O", 0.3087, 0.7531, 0.8321], ["Ca", 0.0805, 0.5372, 0.7383], ["O", 0.6524, 0.8583, 0.6571], ["Ca", 0.662, 0.0599, 0.642], ["O", 0.7127, 0.1665, 0.7574], ["O", 0.0699, 0.1514, 0.7327], ["Ga", 0.4785, 0.3487, 0.7535], ["O", 0.9739, 0.5647, 0.8518], ["O", 0.6044, 0.5011, 0.7727], ["O", 0.6547, 0.3422, 0.9633], ["O", 0.9121, 0.5086, 0.9098], ["Ga", 0.5169, 0.3354, 0.6237], ["Ga", 0.3207, 0.322, 0.9481], ["O", 0.6469, 0.8367, 0.9615], ["O", 0.8147, 0.668, 0.9588], ["O", 0.9846, 0.0159, 0.9626], ["O", 0.3946, 0.9398, 0.7385], ["N", 0.9182, 0.0257, 0.8533], ["O", 0.5055, 0.0341, 0.9619], ["O", 0.5497, 0.3165, 0.8255], ["O", 0.4643, 0.077, 0.6585], ["O", 0.4074, 0.3587, 0.9161], ["O", 0.653, 0.6546, 0.6969], ["Ga", 0.3339, 0.3618, 0.8823], ["Ca", 0.6119, 0.556, 0.824], ["N", 0.1946, 0.845, 0.6141], ["Ga", 0.9207, 0.3879, 0.8392], ["Ca", 0.6183, 0.6324, 0.6484], ["O", 0.6296, 0.0025, 0.8196], ["O", 0.327, 0.167, 0.963], ["Ca", 0.0929, 0.7578, 0.8223], ["Ga", 0.6032, 0.1697, 0.8158], ["Ga", 0.4664, 0.8981, 0.847], ["Ga", 0.0667, 0.0918, 0.6979], ["Ga", 0.966, 0.1602, 0.9481], ["O", 0.8432, 0.1485, 0.6074], ["Ca", 0.6377, 0.9589, 0.9179], ["Ga", 0.2861, 0.7502, 0.6281], ["O", 0.8694, 0.3033, 0.6511], ["Ga", 0.9581, 0.3084, 0.6828], ["O", 0.0824, 0.4136, 0.8234], ["Ca", 0.1552, 0.8569, 0.756], ["O", 0.1185, 0.3826, 0.7653], ["O", 0.6634, 0.1778, 0.9151], ["O", 0.475, 0.4942, 0.9636], ["O", 0.1564, 0.31, 0.9605], ["Ca", 0.882, 0.7055, 0.7095], ["Ca", 0.3193, 0.5356, 0.6948], ["Ga", 0.3356, 0.0154, 0.9476], ["Ga", 0.3276, 0.4855, 0.6239], ["O", 0.4587, 0.0901, 0.7902], ["O", 0.6877, 0.3965, 0.8797], ["Ca", 0.2025, 0.6959, 0.9288], ["N", 0.5768, 0.8685, 0.8731], ["O", 0.3736, 0.4008, 0.7263], ["Ga", 0.7984, 0.3258, 0.8975], ["Ca", 0.6235, 0.6692, 0.7453], ["O", 0.49, 0.4853, 0.6083], ["Ca", 0.8235, 0.4765, 0.6376], ["O", 0.975, 0.6931, 0.6598], ["O", 0.5935, 0.6895, 0.9165], ["O", 0.3382, 0.6626, 0.9608], ["O", 0.2813, 0.7552, 0.6654], ["O", 1.0, 0.4875, 0.6087], ["Ga", 0.8703, 0.5808, 0.879], ["Ca", 0.2971, 0.1282, 0.8121], ["Ga", 0.0106, 0.8005, 0.6265], ["O", 0.4978, 0.085, 0.8496], ["Ga", 0.2125, 0.3023, 0.7499], ["Ga", 0.4881, 0.674, 0.8844], ["N", 0.3504, 0.6505, 0.6104], ["Ca", 0.3274, 0.9619, 0.6932], ["O", 0.1517, 0.3306, 0.6111], ["O", 0.3273, 0.9664, 0.9118], ["N", 0.538, 0.2483, 0.73], ["O", 0.6639, 0.7796, 0.8226], ["O", 0.8334, 0.974, 0.7814], ["O", 0.8393, 0.6664, 0.6114], ["Ga", 0.4999, 0.6684, 0.9486], ["Ca", 0.6499, 0.4947, 0.9323], ["Ga", 0.529, 0.2622, 0.8612], ["O", 0.8933, 0.9293, 0.7], ["O", 0.8588, 0.6965, 0.8109], ["O", 0.6088, 0.422, 0.6551], ["O", 0.3447, 0.2012, 0.8701], ["N", 0.8401, 0.2023, 0.9641], ["O", 0.3134, 0.2555, 0.7736], ["Ca", 0.4479, 0.3108, 0.6887], ["O", 0.8723, 0.7586, 0.7538], ["Ca", 0.2465, 0.5922, 0.7945], ["O", 0.5066, 0.7668, 0.7733], ["Ga", 0.2419, 0.0221, 0.8868], ["Ga", 0.7361, 0.3018, 0.7288], ["Ca", 0.8337, 0.5479, 0.7768], ["Ga", 0.9737, 0.3188, 0.6205], ["Ga", 0.9831, 0.9097, 0.8678], ["O", 0.3639, 0.4476, 0.6577], ["O", 0.1148, 0.7649, 0.7118], ["O", 0.0131, 0.9652, 0.6141], ["O", 0.1948, 0.8485, 0.9617], ["Ca", 0.9498, 0.229, 0.7953], ["O", 0.6246, 0.8722, 0.7224], ["O", 0.0966, 0.6581, 0.7781], ["O", 0.485, 0.9713, 0.6092], ["Ga", 0.5205, 0.1068, 0.7554], ["O", 0.8209, 0.2244, 0.7078], ["O", 0.1482, 0.3162, 0.8841], ["O", 0.3225, 0.6582, 0.8994], ["Ca", 0.8297, 0.0607, 0.7366], ["O", 0.3133, 0.6445, 0.731], ["O", 0.8863, 0.0857, 0.9141], ["N", 0.4342, 0.5204, 0.8603], ["O", 0.8521, 0.7322, 0.8819], ["Ca", 0.1571, 0.1578, 0.6399], ["O", 0.1509, 0.9251, 0.8545]]}, "structure_after_r2scan": {"lattice_angstrom": [[9.567, 5.524, 0.0], [-9.567, 5.524, 0.0], [0.0, 0.0, 49.03]], "sites_fractional": [["Ga", 0.003, 0.5018, 0.5715], ["Ga", 0.1759, 0.8365, 0.5743], ["Ga", 0.0035, 0.9918, 0.5766], ["Ga", 0.1641, 0.3285, 0.5717], ["Ga", 0.3346, 0.6609, 0.5727], ["Ga", 0.337, 0.169, 0.5744], ["Ga", 0.5005, 0.4961, 0.5707], ["Ga", 0.6672, 0.8307, 0.5657], ["Ga", 0.5004, 0.9967, 0.5728], ["Ga", 0.6696, 0.3305, 0.5711], ["Ga", 0.8374, 0.6639, 0.5736], ["Ga", 0.8327, 0.1605, 0.5708], ["N", 0.1714, 0.6686, 0.5594], ["N", 0.3372, 0.0028, 0.5595], ["N", 0.1647, 0.1613, 0.5609], ["N", 0.332, 0.4939, 0.5587], ["N", 0.5005, 0.8307, 0.5586], ["N", 0.5018, 0.3315, 0.5584], ["N", 0.6696, 0.6641, 0.5595], ["N", 0.839, 0.9942, 0.5596], ["N", 0.6665, 0.1609, 0.5588], ["N", 0.8354, 0.4997, 0.5587], ["N", 0.0047, 0.8307, 0.5603], ["N", 0.0003, 0.3312, 0.5587], ["Ga", 0.1671, 0.6678, 0.5198], ["Ga", 0.3333, 0.0006, 0.5199], ["Ga", 0.1665, 0.1654, 0.5204], ["Ga", 0.3325, 0.4991, 0.5192], ["Ga", 0.4983, 0.8334, 0.5186], ["Ga", 0.4995, 0.3319, 0.5192], ["Ga", 0.6676, 0.6647, 0.5188], ["Ga", 0.8366, 0.0008, 0.519], ["Ga", 0.6659, 0.1658, 0.5193], ["Ga", 0.8337, 0.5002, 0.5193], ["Ga", 0.0013, 0.8335, 0.5204], ["Ga", 0.0006, 0.3339, 0.5191], ["N", 0.0, 0.5, 0.5062], ["N", 0.1667, 0.8333, 0.5062], ["N", 0.0, 0.0, 0.5062], ["N", 0.1667, 0.3333, 0.5062], ["N", 0.3333, 0.6667, 0.5062], ["N", 0.3333, 0.1667, 0.5062], ["N", 0.5, 0.5, 0.5062], ["N", 0.6667, 0.8333, 0.5062], ["N", 0.5, 0.0, 0.5062], ["N", 0.6667, 0.3333, 0.5062], ["N", 0.8333, 0.6667, 0.5062], ["N", 0.8333, 0.1667, 0.5062], ["Ga", 0.0, 0.5, 0.4663], ["Ga", 0.1667, 0.8333, 0.4663], ["Ga", 0.0, 0.0, 0.4663], ["Ga", 0.1667, 0.3333, 0.4663], ["Ga", 0.3333, 0.6667, 0.4663], ["Ga", 0.3333, 0.1667, 0.4663], ["Ga", 0.5, 0.5, 0.4663], ["Ga", 0.6667, 0.8333, 0.4663], ["Ga", 0.5, 0.0, 0.4663], ["Ga", 0.6667, 0.3333, 0.4663], ["Ga", 0.8333, 0.6667, 0.4663], ["Ga", 0.8333, 0.1667, 0.4663], ["N", 0.1667, 0.6667, 0.4533], ["N", 0.3333, 1.0, 0.4533], ["N", 0.1667, 0.1667, 0.4533], ["N", 0.3333, 0.5, 0.4533], ["N", 0.5, 0.8333, 0.4533], ["N", 0.5, 0.3333, 0.4533], ["N", 0.6667, 0.6667, 0.4533], ["N", 0.8333, 1.0, 0.4533], ["N", 0.6667, 0.1667, 0.4533], ["N", 0.8333, 0.5, 0.4533], ["N", 0.0, 0.8333, 0.4533], ["N", 1.0, 0.3333, 0.4533], ["Ga", 0.1667, 0.6667, 0.4133], ["Ga", 0.3333, 1.0, 0.4133], ["Ga", 0.1667, 0.1667, 0.4133], ["Ga", 0.3333, 0.5, 0.4133], ["Ga", 0.5, 0.8333, 0.4133], ["Ga", 0.5, 0.3333, 0.4133], ["Ga", 0.6667, 0.6667, 0.4133], ["Ga", 0.8333, 1.0, 0.4133], ["Ga", 0.6667, 0.1667, 0.4133], ["Ga", 0.8333, 0.5, 0.4133], ["Ga", 0.0, 0.8333, 0.4133], ["Ga", 1.0, 0.3333, 0.4133], ["N", 0.0, 0.5, 0.4003], ["N", 0.1667, 0.8333, 0.4003], ["N", 0.0, 0.0, 0.4003], ["N", 0.1667, 0.3333, 0.4003], ["N", 0.3333, 0.6667, 0.4003], ["N", 0.3333, 0.1667, 0.4003], ["N", 0.5, 0.5, 0.4003], ["N", 0.6667, 0.8333, 0.4003], ["N", 0.5, 0.0, 0.4003], ["N", 0.6667, 0.3333, 0.4003], ["N", 0.8333, 0.6667, 0.4003], ["N", 0.8333, 0.1667, 0.4003], ["Ga", 0.0, 0.5, 0.3604], ["Ga", 0.1667, 0.8333, 0.3604], ["Ga", 0.0, 0.0, 0.3604], ["Ga", 0.1667, 0.3333, 0.3604], ["Ga", 0.3333, 0.6667, 0.3604], ["Ga", 0.3333, 0.1667, 0.3604], ["Ga", 0.5, 0.5, 0.3604], ["Ga", 0.6667, 0.8333, 0.3604], ["Ga", 0.5, 0.0, 0.3604], ["Ga", 0.6667, 0.3333, 0.3604], ["Ga", 0.8333, 0.6667, 0.3604], ["Ga", 0.8333, 0.1667, 0.3604], ["N", 0.1667, 0.6667, 0.3473], ["N", 0.3333, 1.0, 0.3473], ["N", 0.1667, 0.1667, 0.3473], ["N", 0.3333, 0.5, 0.3473], ["N", 0.5, 0.8333, 0.3473], ["N", 0.5, 0.3333, 0.3473], ["N", 0.6667, 0.6667, 0.3473], ["N", 0.8333, 1.0, 0.3473], ["N", 0.6667, 0.1667, 0.3473], ["N", 0.8333, 0.5, 0.3473], ["N", 0.0, 0.8333, 0.3473], ["N", 1.0, 0.3333, 0.3473], ["H", 0.3333, 1.0, 0.3265], ["H", 0.1667, 0.1667, 0.3265], ["H", 0.3333, 0.5, 0.3265], ["H", 0.5, 0.8333, 0.3265], ["H", 0.6667, 0.6667, 0.3265], ["H", 0.6667, 0.1667, 0.3265], ["H", 0.8333, 0.5, 0.3265], ["H", 0.0, 0.8333, 0.3265], ["H", 1.0, 0.3333, 0.3265], ["Ga", 0.9958, 0.4985, 0.0062], ["Ga", 0.1653, 0.8367, 0.9984], ["Ga", 0.9964, 0.0023, 0.9994], ["Ga", 0.1653, 0.3338, 0.9995], ["Ga", 0.3325, 0.6688, 0.9986], ["Ga", 0.3308, 0.1672, 0.0013], ["Ga", 0.4981, 0.5036, 0.0013], ["Ga", 0.6653, 0.8393, 0.9984], ["Ga", 0.4998, 0.0035, 0.0002], ["Ga", 0.6629, 0.339, 0.0003], ["Ga", 0.8306, 0.6716, 0.9955], ["Ga", 0.831, 0.17, 0.001], ["N", 0.1648, 0.6683, 0.012], ["N", 0.3318, 0.0012, 0.0132], ["N", 0.1646, 0.1682, 0.0133], ["N", 0.329, 0.5013, 0.013], ["N", 0.4964, 0.8357, 0.0128], ["N", 0.4964, 0.3361, 0.0136], ["N", 0.666, 0.6709, 0.0123], ["N", 0.83, 0.0018, 0.0135], ["N", 0.6637, 0.1715, 0.0137], ["N", 0.8318, 0.5055, 0.0126], ["N", 0.9982, 0.8346, 0.0116], ["N", 0.0031, 0.336, 0.0142], ["Ga", 0.1686, 0.6688, 0.0529], ["Ga", 0.3334, 0.0001, 0.0528], ["Ga", 0.1659, 0.1665, 0.0528], ["Ga", 0.3324, 0.5, 0.0527], ["Ga", 0.5003, 0.8339, 0.0524], ["Ga", 0.4993, 0.3336, 0.0532], ["Ga", 0.6675, 0.6681, 0.052], ["Ga", 0.8324, 0.9993, 0.0527], ["Ga", 0.6659, 0.1669, 0.053], ["Ga", 0.8314, 0.5014, 0.053], ["Ga", 0.9992, 0.8332, 0.0517], ["Ga", 0.0009, 0.3322, 0.0539], ["N", 0.0, 0.5, 0.066], ["N", 0.1667, 0.8333, 0.066], ["N", 0.0, 0.0, 0.066], ["N", 0.1667, 0.3333, 0.066], ["N", 0.3333, 0.6667, 0.066], ["N", 0.3333, 0.1667, 0.066], ["N", 0.5, 0.5, 0.066], ["N", 0.6667, 0.8333, 0.066], ["N", 0.5, 0.0, 0.066], ["N", 0.6667, 0.3333, 0.066], ["N", 0.8333, 0.6667, 0.066], ["N", 0.8333, 0.1667, 0.066], ["Ga", 0.0, 0.5, 0.1059], ["Ga", 0.1667, 0.8333, 0.1059], ["Ga", 0.0, 0.0, 0.1059], ["Ga", 0.1667, 0.3333, 0.1059], ["Ga", 0.3333, 0.6667, 0.1059], ["Ga", 0.3333, 0.1667, 0.1059], ["Ga", 0.5, 0.5, 0.1059], ["Ga", 0.6667, 0.8333, 0.1059], ["Ga", 0.5, 0.0, 0.1059], ["Ga", 0.6667, 0.3333, 0.1059], ["Ga", 0.8333, 0.6667, 0.1059], ["Ga", 0.8333, 0.1667, 0.1059], ["N", 0.1667, 0.6667, 0.119], ["N", 0.3333, 1.0, 0.119], ["N", 0.1667, 0.1667, 0.119], ["N", 0.3333, 0.5, 0.119], ["N", 0.5, 0.8333, 0.119], ["N", 0.5, 0.3333, 0.119], ["N", 0.6667, 0.6667, 0.119], ["N", 0.8333, 1.0, 0.119], ["N", 0.6667, 0.1667, 0.119], ["N", 0.8333, 0.5, 0.119], ["N", 0.0, 0.8333, 0.119], ["N", 1.0, 0.3333, 0.119], ["Ga", 0.1667, 0.6667, 0.1589], ["Ga", 0.3333, 1.0, 0.1589], ["Ga", 0.1667, 0.1667, 0.1589], ["Ga", 0.3333, 0.5, 0.1589], ["Ga", 0.5, 0.8333, 0.1589], ["Ga", 0.5, 0.3333, 0.1589], ["Ga", 0.6667, 0.6667, 0.1589], ["Ga", 0.8333, 1.0, 0.1589], ["Ga", 0.6667, 0.1667, 0.1589], ["Ga", 0.8333, 0.5, 0.1589], ["Ga", 0.0, 0.8333, 0.1589], ["Ga", 1.0, 0.3333, 0.1589], ["N", 0.0, 0.5, 0.172], ["N", 0.1667, 0.8333, 0.172], ["N", 0.0, 0.0, 0.172], ["N", 0.1667, 0.3333, 0.172], ["N", 0.3333, 0.6667, 0.172], ["N", 0.3333, 0.1667, 0.172], ["N", 0.5, 0.5, 0.172], ["N", 0.6667, 0.8333, 0.172], ["N", 0.5, 0.0, 0.172], ["N", 0.6667, 0.3333, 0.172], ["N", 0.8333, 0.6667, 0.172], ["N", 0.8333, 0.1667, 0.172], ["Ga", 0.0, 0.5, 0.2119], ["Ga", 0.1667, 0.8333, 0.2119], ["Ga", 0.0, 0.0, 0.2119], ["Ga", 0.1667, 0.3333, 0.2119], ["Ga", 0.3333, 0.6667, 0.2119], ["Ga", 0.3333, 0.1667, 0.2119], ["Ga", 0.5, 0.5, 0.2119], ["Ga", 0.6667, 0.8333, 0.2119], ["Ga", 0.5, 0.0, 0.2119], ["Ga", 0.6667, 0.3333, 0.2119], ["Ga", 0.8333, 0.6667, 0.2119], ["Ga", 0.8333, 0.1667, 0.2119], ["N", 0.1667, 0.6667, 0.2249], ["N", 0.3333, 1.0, 0.2249], ["N", 0.1667, 0.1667, 0.2249], ["N", 0.3333, 0.5, 0.2249], ["N", 0.5, 0.8333, 0.2249], ["N", 0.5, 0.3333, 0.2249], ["N", 0.6667, 0.6667, 0.2249], ["N", 0.8333, 1.0, 0.2249], ["N", 0.6667, 0.1667, 0.2249], ["N", 0.8333, 0.5, 0.2249], ["N", 0.0, 0.8333, 0.2249], ["N", 1.0, 0.3333, 0.2249], ["H", 0.3333, 1.0, 0.2457], ["H", 0.1667, 0.1667, 0.2457], ["H", 0.3333, 0.5, 0.2457], ["H", 0.5, 0.8333, 0.2457], ["H", 0.6667, 0.6667, 0.2457], ["H", 0.6667, 0.1667, 0.2457], ["H", 0.8333, 0.5, 0.2457], ["H", 0.0, 0.8333, 0.2457], ["H", 1.0, 0.3333, 0.2457], ["O", 0.8655, 0.4923, 0.733], ["O", 0.804, 0.3087, 0.8119], ["Ca", 0.8911, 0.8524, 0.9299], ["Ga", 0.9217, 0.8601, 0.7884], ["Ga", 0.7359, 0.9154, 0.85], ["Ga", 0.1159, 0.6805, 0.6799], ["Ga", 0.3688, 0.037, 0.6271], ["O", 0.2312, 0.1018, 0.6833], ["Ga", 0.6564, 0.8874, 0.7955], ["O", 0.1148, 0.9522, 0.7936], ["Ga", 0.4627, 0.8116, 0.7393], ["Ga", 0.9813, 0.169, 0.8805], ["Ga", 0.6839, 0.203, 0.952], ["O", 0.0866, 0.5052, 0.6894], ["O", 0.6665, 0.3311, 0.6079], ["O", 0.0827, 0.2465, 0.6785], ["O", 0.0893, 0.9987, 0.9022], ["N", 0.35, 0.1845, 0.6133], ["O", 0.8891, 0.2775, 0.8704], ["Ga", 0.7144, 0.8514, 0.691], ["Ca", 0.2221, 0.5397, 0.8624], ["O", 0.3185, 0.7575, 0.833], ["Ca", 0.0969, 0.556, 0.7381], ["O", 0.66, 0.8673, 0.6574], ["Ca", 0.6656, 0.0665, 0.643], ["O", 0.7283, 0.1702, 0.7588], ["O", 0.0832, 0.1472, 0.7356], ["Ga", 0.4887, 0.3492, 0.7549], ["O", 0.9835, 0.5696, 0.8515], ["O", 0.6151, 0.5066, 0.7729], ["O", 0.6568, 0.3448, 0.963], ["O", 0.9418, 0.5147, 0.9095], ["Ga", 0.5203, 0.3413, 0.6242], ["Ga", 0.3215, 0.3209, 0.9478], ["O", 0.6413, 0.8354, 0.9614], ["O", 0.8179, 0.6688, 0.9589], ["O", 0.9822, 0.015, 0.9628], ["O", 0.4055, 0.9421, 0.7398], ["N", 0.9265, 0.0251, 0.8542], ["O", 0.5082, 0.0372, 0.9621], ["O", 0.5675, 0.3257, 0.8273], ["O", 0.4703, 0.0904, 0.6589], ["O", 0.41, 0.3578, 0.9161], ["O", 0.6724, 0.6662, 0.6968], ["Ga", 0.3417, 0.3643, 0.8818], ["Ca", 0.6188, 0.5581, 0.8234], ["N", 0.1978, 0.8511, 0.614], ["Ga", 0.9323, 0.3929, 0.8393], ["Ca", 0.6149, 0.634, 0.6508], ["O", 0.6356, 0.0057, 0.8193], ["O", 0.3266, 0.1654, 0.9629], ["Ca", 0.1031, 0.7645, 0.8226], ["Ga", 0.6144, 0.1772, 0.8169], ["Ga", 0.4792, 0.9041, 0.847], ["Ga", 0.0824, 0.1025, 0.6999], ["Ga", 0.9678, 0.1614, 0.9479], ["O", 0.8434, 0.1507, 0.6076], ["Ca", 0.6417, 0.9619, 0.9175], ["Ga", 0.303, 0.7678, 0.6275], ["O", 0.8743, 0.3026, 0.6515], ["Ga", 0.9631, 0.3161, 0.6837], ["O", 0.0926, 0.4182, 0.8231], ["Ca", 0.1667, 0.8693, 0.7567], ["O", 0.1295, 0.3927, 0.764], ["O", 0.6745, 0.1833, 0.915], ["O", 0.473, 0.4941, 0.9634], ["O", 0.1574, 0.3093, 0.9606], ["Ca", 0.896, 0.718, 0.7096], ["Ca", 0.2918, 0.4919, 0.6964], ["Ga", 0.3378, 0.0144, 0.9474], ["Ga", 0.3313, 0.4916, 0.6242], ["O", 0.4698, 0.1003, 0.7913], ["O", 0.702, 0.4052, 0.8826], ["Ca", 0.2, 0.6903, 0.9281], ["N", 0.5865, 0.8704, 0.8733], ["O", 0.3815, 0.3938, 0.7273], ["Ga", 0.8154, 0.3317, 0.8984], ["Ca", 0.6291, 0.6695, 0.7445], ["O", 0.4926, 0.4889, 0.6084], ["Ca", 0.8279, 0.4815, 0.6384], ["O", 0.9804, 0.7007, 0.66], ["O", 0.5996, 0.6862, 0.9168], ["O", 0.335, 0.6603, 0.961], ["O", 0.2902, 0.7771, 0.6644], ["O", 0.9985, 0.4879, 0.6086], ["Ga", 0.8855, 0.5848, 0.88], ["Ca", 0.3062, 0.1341, 0.8141], ["Ga", 0.0143, 0.8045, 0.6267], ["O", 0.5148, 0.0928, 0.8512], ["Ga", 0.223, 0.3047, 0.7521], ["Ga", 0.4985, 0.676, 0.8844], ["N", 0.3534, 0.655, 0.6104], ["Ca", 0.3398, 0.9664, 0.6944], ["O", 0.1537, 0.3336, 0.6116], ["O", 0.3374, 0.9692, 0.9118], ["N", 0.5504, 0.2497, 0.7316], ["O", 0.669, 0.7813, 0.8227], ["O", 0.8414, 0.9793, 0.782], ["O", 0.8455, 0.6689, 0.6112], ["Ga", 0.4952, 0.6677, 0.9474], ["Ca", 0.648, 0.4979, 0.9317], ["Ga", 0.5452, 0.2699, 0.8629], ["O", 0.9059, 0.9446, 0.6993], ["O", 0.8697, 0.7053, 0.811], ["O", 0.6129, 0.4257, 0.6556], ["O", 0.358, 0.2066, 0.8701], ["N", 0.8437, 0.2064, 0.9641], ["O", 0.3271, 0.2668, 0.7765], ["Ca", 0.4617, 0.305, 0.6898], ["O", 0.8837, 0.7679, 0.7538], ["Ca", 0.2581, 0.5989, 0.7952], ["O", 0.5134, 0.7673, 0.7729], ["Ga", 0.2552, 0.0289, 0.887], ["Ga", 0.7486, 0.305, 0.7303], ["Ca", 0.846, 0.5584, 0.777], ["Ga", 0.9752, 0.3211, 0.6204], ["Ga", 0.9956, 0.9144, 0.869], ["O", 0.3735, 0.4604, 0.6578], ["O", 0.1273, 0.7735, 0.712], ["O", 0.0162, 0.9705, 0.6144], ["O", 0.1963, 0.848, 0.9615], ["Ca", 0.9493, 0.2386, 0.793], ["O", 0.6374, 0.8781, 0.7229], ["O", 0.1118, 0.6697, 0.7781], ["O", 0.4822, 0.9701, 0.6103], ["Ga", 0.534, 0.1079, 0.7569], ["O", 0.8262, 0.2237, 0.7081], ["O", 0.1563, 0.3191, 0.8835], ["O", 0.3349, 0.6582, 0.9011], ["Ca", 0.8418, 0.0612, 0.7372], ["O", 0.328, 0.6474, 0.7273], ["O", 0.8919, 0.0894, 0.9139], ["N", 0.4427, 0.5237, 0.8602], ["O", 0.8706, 0.7376, 0.8844], ["Ca", 0.1597, 0.1624, 0.6413], ["O", 0.1624, 0.9309, 0.855]]}, "definitions": "The barrier for holes is the channel's valence edge less the insulator's, and that for electrons is the insulator's conduction edge less the channel's. By our own rule, the glass's valence edge passes over one filled level for every 20 anions, which in oxides usually puts it 0.2 to 0.7 eV under the highest, and with nitrogen can put it further. Its conduction edge passes over up to as many empty levels that are spread over fewer than ten atoms.", "run_times": ["r²SCAN and HSE06 on the channel's crystal (4 atoms): 11 s on 16 vCPUs (Intel Xeon).", "melt, quench and vibrations of the glass with PET-MAD, 6 runs (123 atoms): 1,200 to 4,309 s each on 4 vCPUs (AMD EPYC, Intel Xeon).", "r²SCAN relaxation of the glass in the DFT code, 6 runs (123 atoms): 210 to 453 s each on 16 vCPUs (AMD EPYC, Intel Xeon).", "levels of the glass in the DFT code, once with HSE06 and twice with dielectric-dependent PBE0, 6 runs (123 atoms): 663 to 2,049 s each on 16 vCPUs (Intel Xeon).", "melt and quench of the insulator on the channel with PET-MAD, 10 runs (304 atoms): 701 to 2,039 s each on 16 vCPUs (AMD EPYC, Intel Xeon).", "r²SCAN relaxation of the stack in the DFT code, 10 runs (394 atoms): 457 to 940 s each on 16 vCPUs (Intel Xeon)."]}